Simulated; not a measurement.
{"material": "amorphous SiO₂/largely crystalline HfO₂ with an oxide layer of 75% Lu and 25% Gd", "family": "dipole layers between amorphous silica and largely crystalline hafnia", "design": {"dopant": "Lu", "codopant": "Gd", "share": 25}, "added_cations_1e14_per_cm2": {"Gd": 1.81, "Lu": 5.44}, "method": "Learned potentials made this structure. NEP89 quenched the two films, and PET-MAD relaxed them, and then, with every mass set to 25 u, melted the middle of the stack at 5000 K, held it at 3200 K for 4.5 ps, cooled it to 1400 K in 9 ps and then to 100 K, and relaxed it. r²SCAN in VASP at 420 eV (PAW, Γ point, dipole correction) then relaxed it for up to 12 steps, towards 0.12 eV/Å. Atoms tagged 0 stayed where the potentials put them, and those tagged 2 moved as one body. A threshold shift is the vacuum step of a blank, which is the same stack with a layer of HfO₂, less this stack's. The learned potential is poor for open 4f shells, so it melted Y in place of Gd, and only the DFT relaxation tells the two apart. There Gd is trivalent, with its 4f electrons held in the core, so their levels are left out of the gap. Our DFT code has no PAW file of Eu, Gd or Yb with 4f in the core, so VASP calculated these cells. The undoped ones are our DFT code's.", "check_against_measurements": "This method missed its check: for six elements, differences between mean shifts were 0.32 V off, where 0.25 was allowed and predicting no change gives 0.44. That supports a large change's direction, and not its size. The other quantities are unchecked. Measured with Gd alone, in other stacks: about −0.35 V from a cap of unknown dose, though +0.11 V without the gate's silicon overlayer (Caraveo-Frescas et al., Applied Physics Letters, 2012). No measured shift was compared for Lu.", "limits": "There is no silicon channel, gate metal or fixed charge, and the layer was put at the interface by hand. The potentials have no explicit long-range electrostatics. PET-MAD's energies favour large dipoles more than r²SCAN's do, so it probably exaggerates differences between layers. The slab's free faces can set its gap. The melt's height is fixed by an assumed volume for each oxide, which the added thickness mostly repeats.", "note": "This is one small glass. Its step scatters from glass to glass by 0.6 to 1.2 V, depending on the layer, so only the mean of many is a prediction. A state's shares are of its weight inside VASP's PAW spheres, and another division would give other shares.", "zero_of_the_shifts": "The blank only adds HfO₂ to HfO₂, which should shift nothing, yet its vacuum step lies 0.26 ± 0.05 V from that of the stack with no layer, for an unknown cause. So the zero of these shifts is unsure by about that much, and those from the blank were mostly more negative than the measured ones.", "threshold_shift_of_all_cells_V": {"mean": -0.373, "standard_error": 0.072, "cells": 128, "mean_from_the_stack_with_no_layer": -0.108}, "r2SCAN": {"vacuum_step_hafnia_less_silica_eV": -1.542, "slab_gap_eV": 4.094, "highest_filled_state_shares": {"Si": 0.0, "O": 0.93, "Hf": 0.02, "Lu": 0.03, "Gd": 0.01}, "lowest_empty_state_shares": {"Si": 0.0, "O": 0.14, "Hf": 0.86, "Lu": 0.0, "Gd": 0.0}, "threshold_shift_V": -0.236, "largest_force_left_eV_per_angstrom": 0.581, "dopants": {"Gd": {"effective_coordination_number": 4.53, "oxygen_bond_angstrom": 2.233, "share_of_its_oxygens_on_Si": 0.3, "share_of_its_oxygens_on_Hf": 0.7}, "Lu": {"effective_coordination_number": 5.24, "oxygen_bond_angstrom": 2.185, "share_of_its_oxygens_on_Si": 0.5, "share_of_its_oxygens_on_Hf": 0.57}}, "Si_O_Si_bridges": 42, "oxygens_on_one_Si": 13, "O_O_bonds": 0}, "structure_from_the_learned_potentials": {"cell_angstrom": [10.5, 10.5, 29.0], "elements": "Si O O Si O O O O O O O O O O Si O O O O Si O Si O Si O O O Si O O Si O Si Si O O O O O Si O O Si Si Si Si Si O O O O O O Si Si O O O Si Si Si Si O O O O O O Si Si O O O O O Hf O O Hf Hf O O O Hf Hf O Hf O Hf O O Hf O O O O O O O O O O Hf Hf O Hf O Hf Hf Hf O O Hf O O O O O O O O Hf O O O O O O Hf O O Hf O Hf Hf O Hf O Hf Hf Hf O O O O O Lu Lu Lu Gd Gd O Lu O O Lu O O O O O O Lu O", "tags": "01100000110010110111111101010010011001101110101111100110110000110000011012222112121222122211122222122121112111112111221112112121122211112221212211111111111111111111", "positions_angstrom": [[5.218, 5.362, 7.985], [5.775, 5.045, 17.66], [7.954, 4.019, 9.368], [4.324, 3.213, 6.096], [1.137, 1.319, 5.912], [6.629, 0.207, 6.114], [0.399, 10.289, 8.066], [4.559, 6.758, 7.426], [1.327, 6.418, 11.612], [0.347, 2.07, 12.757], [2.836, 3.386, 5.454], [2.194, 7.564, 6.642], [0.485, 8.158, 10.109], [7.838, 1.337, 8.231], [1.717, 3.237, 9.424], [9.708, 5.719, 10.293], [4.456, 1.588, 6.225], [9.078, 9.689, 9.544], [3.557, 9.539, 16.211], [9.88, 2.673, 14.055], [7.701, 6.685, 9.131], [4.122, 8.744, 10.158], [4.284, 10.33, 10.61], [7.157, 2.956, 10.344], [0.028, 6.51, 5.493], [5.925, 1.107, 14.713], [10.154, 7.907, 7.647], [2.412, 5.244, 11.485], [5.563, 3.87, 5.22], [4.366, 4.037, 7.518], [1.948, 2.458, 12.29], [4.326, 9.26, 6.273], [7.028, 4.199, 5.922], [8.717, 5.428, 8.952], [9.502, 7.463, 12.335], [3.38, 8.829, 8.638], [7.637, 2.713, 6.13], [5.571, 8.062, 9.853], [2.4, 6.915, 14.259], [1.472, 2.885, 6.19], [3.503, 8.991, 13.65], [6.791, 6.459, 11.682], [7.546, 0.933, 15.044], [0.607, 7.782, 6.323], [3.699, 7.339, 13.055], [0.201, 0.11, 6.444], [10.426, 7.001, 11.13], [5.461, 5.468, 9.567], [9.325, 4.1, 13.447], [8.602, 1.654, 14.024], [3.285, 4.15, 15.966], [1.792, 2.91, 7.782], [9.182, 0.542, 6.133], [6.401, 6.709, 10.174], [8.162, 0.485, 9.602], [9.522, 5.233, 7.543], [5.747, 2.236, 9.963], [3.106, 2.125, 13.32], [10.381, 8.952, 8.879], [7.81, 1.194, 6.63], [5.103, 0.162, 6.666], [3.623, 8.076, 7.212], [0.155, 3.353, 9.606], [8.431, 1.808, 10.555], [5.194, 0.178, 8.274], [0.514, 9.245, 5.609], [6.644, 5.122, 7.217], [0.252, 3.848, 5.717], [9.777, 5.136, 5.956], [5.434, 0.613, 9.795], [2.538, 4.618, 9.949], [8.309, 4.967, 5.234], [1.111, 7.59, 16.545], [5.413, 8.395, 21.956], [5.414, 5.676, 21.771], [1.917, 6.93, 23.353], [1.916, 5.677, 21.771], [3.806, 1.992, 19.642], [0.367, 8.512, 18.406], [5.411, 1.675, 23.344], [3.618, 9.877, 20.017], [3.662, 0.382, 23.709], [0.055, 1.64, 19.212], [7.162, 9.513, 22.241], [0.164, 4.268, 22.259], [1.911, 3.15, 21.962], [2.018, 8.83, 15.051], [7.16, 2.822, 23.779], [8.91, 1.675, 23.347], [8.913, 3.153, 21.966], [6.259, 8.098, 16.526], [5.841, 6.213, 15.79], [7.056, 9.697, 20.129], [7.162, 8.077, 23.775], [1.907, 0.426, 21.758], [8.917, 5.681, 21.777], [8.91, 0.428, 21.758], [1.915, 8.397, 21.955], [7.518, 6.796, 19.147], [0.161, 2.822, 23.78], [5.412, 0.424, 21.757], [8.936, 9.214, 18.096], [3.663, 4.265, 22.251], [1.914, 0.8, 19.504], [0.204, 4.421, 20.16], [5.623, 5.778, 19.546], [3.665, 8.078, 23.774], [3.694, 8.777, 18.141], [6.958, 8.574, 18.371], [8.904, 5.361, 19.602], [10.369, 6.768, 19.254], [3.688, 4.82, 19.756], [5.414, 6.929, 23.354], [3.679, 5.731, 12.375], [5.422, 10.033, 18.092], [1.836, 9.91, 18.056], [7.16, 0.38, 23.714], [3.666, 5.633, 23.726], [0.277, 9.421, 14.559], [7.689, 6.498, 14.944], [5.904, 4.442, 14.688], [3.664, 9.513, 22.237], [7.102, 4.455, 20.15], [1.7, 4.86, 17.831], [7.164, 5.634, 23.731], [3.553, 7.959, 11.442], [8.914, 8.4, 21.963], [7.065, 1.744, 19.312], [1.717, 5.77, 19.661], [5.414, 3.149, 21.96], [0.171, 5.634, 23.734], [1.91, 1.675, 23.346], [5.133, 7.635, 19.112], [5.379, 0.716, 19.695], [2.366, 5.917, 16.096], [0.252, 9.672, 20.11], [0.165, 9.515, 22.239], [0.158, 0.38, 23.715], [8.916, 6.932, 23.36], [3.573, 3.396, 17.998], [7.163, 4.267, 22.256], [7.917, 1.533, 16.508], [3.661, 2.823, 23.775], [0.168, 8.078, 23.773], [2.132, 2.109, 17.837], [2.278, 7.554, 19.057], [7.34, 5.176, 13.241], [8.866, 0.452, 19.596], [9.664, 3.553, 11.352], [9.017, 8.244, 14.282], [0.187, 3.07, 17.532], [5.075, 7.193, 14.07], [5.286, 9.406, 14.949], [6.815, 10.425, 10.263], [5.015, 2.47, 17.06], [7.015, 3.053, 17.664], [7.283, 3.622, 11.771], [2.178, 2.15, 10.66], [3.887, 6.854, 16.748], [1.599, 4.069, 12.282], [8.852, 4.213, 17.988], [0.152, 2.849, 15.424], [4.536, 2.791, 14.815], [7.596, 9.807, 14.775]]}, "structure_after_r2SCAN": {"cell_angstrom": [10.5, 10.5, 29.0], "elements": "Si O O Si O O O O O O O O O O Si O O O O Si O Si O Si O O O Si O O Si O Si Si O O O O O Si O O Si Si Si Si Si O O O O O O Si Si O O O Si Si Si Si O O O O O O Si Si O O O O O Hf O O Hf Hf O O O Hf Hf O Hf O Hf O O Hf O O O O O O O O O O Hf Hf O Hf O Hf Hf Hf O O Hf O O O O O O O O Hf O O O O O O Hf O O Hf O Hf Hf O Hf O Hf Hf Hf O O O O O Lu Lu Lu Gd Gd O Lu O O Lu O O O O O O Lu O", "tags": "01100000110010110111111101010010011001101110101111100110110000110000011012222112121222122211122222122121112111112111221112112121122211112221212211111111111111111111", "positions_angstrom": [[5.218, 5.362, 7.985], [5.531, 5.087, 17.233], [7.925, 4.004, 9.306], [4.324, 3.213, 6.096], [1.137, 1.319, 5.912], [6.629, 0.207, 6.114], [0.399, 10.289, 8.066], [4.559, 6.758, 7.426], [1.29, 6.239, 11.461], [0.401, 1.978, 12.476], [2.836, 3.386, 5.454], [2.194, 7.564, 6.642], [0.396, 8.132, 10.142], [7.838, 1.337, 8.231], [1.782, 3.201, 9.378], [9.618, 5.688, 10.266], [4.456, 1.588, 6.225], [9.081, 9.715, 9.539], [3.52, 9.689, 15.755], [9.969, 2.502, 13.799], [7.685, 6.716, 9.044], [4.127, 8.761, 10.093], [4.281, 10.323, 10.605], [7.116, 2.99, 10.331], [0.028, 6.51, 5.493], [5.964, 1.166, 14.294], [10.154, 7.907, 7.647], [2.466, 5.16, 11.369], [5.563, 3.87, 5.22], [4.366, 4.037, 7.518], [2.018, 2.334, 12.12], [4.326, 9.26, 6.273], [7.028, 4.199, 5.922], [8.664, 5.428, 8.91], [9.539, 7.24, 12.428], [3.38, 8.829, 8.638], [7.637, 2.713, 6.13], [5.594, 8.105, 9.841], [2.306, 7.068, 13.846], [1.472, 2.885, 6.19], [3.525, 9.073, 13.274], [6.882, 6.524, 11.615], [7.554, 0.942, 14.712], [0.607, 7.782, 6.323], [3.662, 7.358, 12.786], [0.201, 0.11, 6.444], [10.4, 6.911, 11.122], [5.475, 5.491, 9.563], [9.453, 3.999, 13.315], [8.666, 1.539, 13.682], [3.322, 4.367, 15.459], [1.792, 2.91, 7.782], [9.182, 0.542, 6.133], [6.422, 6.747, 10.13], [8.153, 0.499, 9.607], [9.522, 5.233, 7.543], [5.713, 2.248, 9.968], [3.156, 1.941, 13.153], [10.381, 8.952, 8.879], [7.81, 1.194, 6.63], [5.103, 0.162, 6.666], [3.623, 8.076, 7.212], [0.226, 3.361, 9.591], [8.39, 1.838, 10.542], [5.194, 0.178, 8.274], [0.514, 9.245, 5.609], [6.644, 5.122, 7.217], [0.252, 3.848, 5.717], [9.777, 5.136, 5.956], [5.421, 0.624, 9.796], [2.632, 4.558, 9.845], [8.309, 4.967, 5.234], [0.805, 7.721, 15.911], [5.288, 8.498, 21.361], [5.289, 5.779, 21.177], [1.791, 7.034, 22.758], [1.79, 5.78, 21.177], [3.751, 2.11, 19.116], [0.273, 8.62, 17.868], [5.286, 1.778, 22.75], [3.507, 9.989, 19.456], [3.536, 0.485, 23.115], [-0.015, 1.695, 18.775], [7.037, 9.616, 21.647], [0.038, 4.371, 21.664], [1.785, 3.253, 21.368], [2.004, 9.038, 14.592], [7.035, 2.925, 23.184], [8.785, 1.778, 22.753], [8.788, 3.256, 21.372], [6.035, 8.173, 16.114], [5.742, 6.265, 15.405], [6.974, 9.81, 19.566], [7.037, 8.18, 23.181], [1.781, 0.53, 21.164], [8.792, 5.784, 21.183], [8.785, 0.531, 21.164], [1.79, 8.5, 21.36], [7.364, 6.891, 18.606], [0.036, 2.925, 23.186], [5.286, 0.527, 21.163], [8.826, 9.263, 17.509], [3.538, 4.368, 21.657], [1.862, 0.907, 18.941], [0.065, 4.524, 19.567], [5.489, 5.91, 19.049], [3.539, 8.182, 23.179], [3.62, 8.868, 17.618], [6.848, 8.674, 17.852], [8.769, 5.504, 19.04], [10.247, 6.86, 18.665], [3.541, 4.919, 19.258], [5.289, 7.032, 22.76], [3.722, 5.715, 12.211], [5.347, 10.142, 17.565], [1.727, 10.012, 17.5], [7.035, 0.484, 23.12], [3.541, 5.737, 23.132], [0.326, 9.755, 14.106], [7.66, 6.583, 14.82], [6.076, 4.464, 14.437], [3.539, 9.616, 21.643], [6.981, 4.562, 19.577], [1.6, 4.962, 17.295], [7.039, 5.737, 23.137], [3.406, 7.869, 11.2], [8.789, 8.503, 21.369], [6.984, 1.866, 18.812], [1.576, 5.887, 19.098], [5.288, 3.252, 21.365], [0.046, 5.737, 23.14], [1.785, 1.778, 22.751], [5.018, 7.759, 18.641], [5.298, 0.84, 19.131], [2.236, 6.028, 15.615], [0.087, 9.725, 19.55], [0.04, 9.618, 21.645], [0.033, 0.483, 23.12], [8.791, 7.035, 22.765], [3.504, 3.552, 17.496], [7.038, 4.37, 21.662], [7.869, 1.654, 16.15], [3.536, 2.926, 23.181], [0.043, 8.181, 23.179], [2.061, 2.263, 17.385], [2.126, 7.663, 18.479], [7.608, 5.284, 13.116], [8.76, 0.539, 19.006], [9.642, 3.515, 11.222], [9.227, 8.336, 14.352], [0.044, 3.165, 17.153], [5.024, 7.242, 13.781], [5.26, 9.482, 14.548], [6.805, 10.445, 10.276], [4.931, 2.551, 16.59], [6.904, 3.205, 17.2], [7.262, 3.705, 11.728], [2.283, 2.063, 10.501], [3.676, 7.009, 16.334], [1.78, 3.952, 12.214], [8.683, 4.4, 17.417], [0.276, 2.58, 15.134], [4.614, 2.88, 14.432], [7.576, 9.807, 14.579]]}, "run_times": ["melt and quench of 2 cells with the learned potential PET-MAD, 64 runs (164 atoms): 4,223 to 5,994 s each on 4 vCPUs (AMD EPYC).", "r²SCAN relaxation in VASP, 128 runs (164 atoms): 2,207 to 19,687 s each on 16 vCPUs (AMD EPYC, Intel Xeon).", "HSE06 single point in VASP, 4 runs (164 atoms): 1,446 to 2,193 s each on 16 vCPUs (AMD EPYC)."]}